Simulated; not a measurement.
{"formula": "Tl2MgMnF6", "space_group": "Fm-3m", "property": "altermagnetism and spin splitting", "method": {"name": "r²SCAN+U (U = 1.7 eV on Mn)", "program": "dft", "known_error": "Its classing of a given order agreed with a second analysis for all 137 antiferromagnets in our tests, so it is as sure as the calculated order and structure."}, "notes": ["These values belong to the calculated collinear order, which may well not be the real one, and another order would have others.", "The values leave out spin–orbit coupling.", "The remaining notes are on the crystal's structure and ground state.", "In our tests on five chlorides and bromides, the gap in r²SCAN with a U was up to 1.5 eV too narrow. We have tested no fluoride, whose gap may be several eV too narrow.", "With spin–orbit coupling a gap in r²SCAN+U is usually too narrow, so it needn't be nearer the real one than the gap without.", "r²SCAN+U can choose the wrong magnetic order, or give one to a crystal that really has none."], "caution": "The crystal's structure or ground state is in some doubt; see the notes after the results.", "structure": {"cell": {"a": 8.316}, "sites": [["Tl", "8c", 0.25, 0.25, 0.25], ["Mg", "4a", 0, 0, 0], ["Mn", "4b", 0.5, 0.5, 0.5], ["F", "24e", 0.2423, 0, 0]], "relaxed_in": "r²SCAN+U (U = 1.7 eV on Mn)", "starting_structure": "a calculated one from the Alexandria database"}, "values": {"is_altermagnet": false, "largest_spin_moment_within_a_sphere_μB": 4.3}, "ground_state": {"method": "r²SCAN+U", "program": "dft", "energy_above_hull_meV_per_atom": 0, "magnetic_order": "antiferromagnetic", "kind_of_order_is_decided_in_this_method": false}, "notes_on_the_results": {"notes": ["In the calculated order, spins are opposed in 2/3 of the Mn–Mn pairs at 5.88 Å and in none at 8.32 Å. The real crystal's pattern can be another.", "It isn't an altermagnet, since a translation takes one spin's atoms to the other's, which makes the two spins' bands the same at every k-point. None of the orders that were searched is one.", "The remaining notes are on the crystal's structure and ground state.", "The magnetic order is undecided, since the lowest states are too close to rank with confidence.", "The gap depends on the order: in r²SCAN+U and on the same k-points, another state, with a net moment of 5.0 μB per formula unit, has a gap that is 0.07 eV wider."]}}